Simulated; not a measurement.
{"formula": "Cu2HgSiTe3S", "space_group": "Cm", "property": "point defect", "of": {"defect": "Te vacancy", "site": ["Te", "2a", 0.6353, 0, 0.1895]}, "method": {"name": "DD-RSH-CAM supercell at one k-point, with the atoms held where r²SCAN+rVV10 left them after a search in PBEsol, and corrected for its size", "program": "VASP 6.6.1, with our DFT code for the band gap and the permittivities, our DFT code for the step to the valence-band top, and pydefect 0.10.1 for the correction", "known_error": "Seven anion vacancies' levels were 0.2 eV from measured ones on average. Any check of this hybrid's levels against measurement, here or in the notes, used r²SCAN's step from the supercell's highest filled level to the valence-band top. None was repeated with the hybrid's own step, which is used here. That step is calculated in our DFT code, and is taken to be the same in VASP."}, "notes": ["Those differ slightly, which adds to the error of any difference between the runs, and can by itself fail a check.", "Charges from +2 to −2 were calculated, in a supercell of 48 atoms whose images lie 11.0 Å apart. There, at one mean-value k-point, away from Γ, VASP relaxed 15 defect structures with PBEsol, and then, with r²SCAN+rVV10, the best at each charge that the defect held. A relaxation stops, often at its first step in the second functional, once it is predicted to gain under 4 meV more in the first or 8 meV in the second, and that gain is counted. One that runs out of steps may have up to 50 meV left. The size correction (after Kumagai and Oba) uses a static permittivity of 12.1 to 16.6 by axis, from our DFT code's perturbation theory with r²SCAN. That functional gives this crystal a direct gap of only 0.38 eV, so the permittivity is a rough one, from a coarse k-mesh that avoids the points of high symmetry. Of two sites it is on the one that is lowest at a charge of +2, by 0.21 eV in PBEsol. Its other charges were started only there, and on another site its levels may differ.", "The remaining notes are on the crystal's structure and ground state.", "r²SCAN+rVV10 puts Cu's and Ag's filled d levels too high, so such a compound's gap is typically 0.6 to 1.1 eV too narrow, and can close."], "caution": "Some of these results are doubtful; see the notes after them.", "values": {"host_band_gap_eV": 0.97, "stable_charges": [2, 0, -1], "further_charges_may_be_stable": true, "transition_levels": [{"charges": "+2/0", "above_valence_band_eV": 0.03, "below_conduction_band_eV": 0.93}, {"charges": "0/-1", "above_valence_band_eV": 0.66, "below_conduction_band_eV": 0.3}]}, "structure": {"cell": {"a": 8.411, "b": 8.466, "c": 7.002, "beta": 125.91}, "sites": [["Cu", "4b", 0, 0.2233, 0], ["Hg", "2a", 0.5018, 0, 0.4775], ["Si", "2a", 0.0093, 0, 0.455], ["Te", "2a", 0.6353, 0, 0.1895], ["Te", "4b", 0.1296, 0.2261, 0.7465], ["S", "2a", 0.0992, 0, 0.2227]], "relaxed_in": "r²SCAN+rVV10", "starting_structure": "a calculated one from the Open Quantum Materials Database"}, "ground_state": {"method": "r²SCAN+rVV10", "program": "our DFT code", "energy_above_hull_meV_per_atom": 45, "magnetic_order": "none"}, "notes_on_the_results": {"notes": ["VASP then ran DD-RSH-CAM on four of the defect's structures and on the perfect cell, with the atoms held. Those are the states that were stable in r²SCAN or might become so, and the hybrid hasn't tested any other charge. The valence-band top is the perfect cell's highest level, moved by DD-RSH-CAM's own step from its k-point to the true top, and the gap of 1.0 eV is DD-RSH-CAM's by our DFT code. These values leave out spin–orbit coupling, which narrows the ground state's gap by 0.06 eV. The step from the perfect cell's highest filled level to the valence-band top is 0.42 eV, by two DD-RSH-CAM runs in our DFT code on r²SCAN+rVV10's structures: the perfect supercell at its one k-point, and the crystal's own cell on a k-mesh. Having only one k-point shifts that level, usually downwards through the exact exchange, and counting the step from it cancels that error. DD-RSH-CAM's share of exact exchange falls from 100% at short range to 8% at long range, which is the inverse of the crystal's electronic permittivity, and is half way between at 0.4 Å. In our tests DD-RSH-CAM gives Cu₂O its measured gap, but makes those of CuCl, CuBr and CuI 0.5 to 0.8 eV too wide.", "As the Fermi level rises through the gap, the defect's charge goes from +2 to 0, then −1. (+2/0) lies 0.03 eV above the valence-band top and 0.93 eV below the conduction-band bottom. It takes more than one electron at once, and there the charge +1 lies at most 0.03 eV higher (which is what a free hole adds to the charge of 0), so the size of any negative U isn't known. (0/−1) lies 0.66 eV above the valence-band top and 0.30 eV below the conduction-band bottom.", "Counting from the valence-band top, the study from r²SCAN+rVV10's energies, in HSE06's gap of 0.8 eV, has (0/−1) at 0.57 eV. That puts (0/−1) 0.22 eV below HSE06's conduction-band bottom.", "At a charge of +2, its nearest Si (at first 2.55 Å away) moves about 0.7 Å outwards, its 2 nearest Cu (at first 2.60 Å away) move about 0.6 Å outwards, and its nearest Hg (at first 2.83 Å away) moves about 0.5 Å outwards. At a charge of 0, one Hg atom nearby moves 2.4 Å, into the empty site, and then has 1 Si at 2.60 Å, 1 Cu at 2.73 Å and 1 Te at 3.15 Å. At a charge of −1, with one unpaired electron and 51% of the atoms' spin on one Si, one Hg and one Te, one Hg atom nearby moves 2.8 Å, into the empty site, and then has 1 Si at 2.70 Å and 2 Cu at 2.81 Å.", "That near the valence-band top, and at so high a charge, (+2/0) may not lie in the gap at all, given the error of the correction for the cell's size.", "At a charge of 0 and −1 it has in effect become Hg on Te's site beside a vacancy of Hg. No barrier to that change was calculated, so a plain vacancy may persist, with other levels. Only the nearest neighbours are listed, so longer bonds may be left out."]}, "run_times": {"this_property": ["Our DFT code, r²SCAN DFPT permittivity and Born charges with their ground state (8 atoms, 200 k-points, further k-points of its own for the field's response): 2.5 min on 16 vCPUs (AMD EPYC).", "Our DFT code, RPA@r²SCAN dielectric matrix at one q-point with its ground state (8 atoms, 4 k-points, 842 empty bands, 150 eV screening cutoff): 43 s on 16 vCPUs (AMD EPYC).", "Our DFT code, DD-RSH-CAM single point, 2 runs (8 atoms, 75 k-points): 56 s to 1.8 min each on 16 vCPUs.", "Our DFT code, DD-RSH-CAM's screened stand-in single point with band energies (8 atoms, 75 k-points, bands at 2 k-points): 84 s on 16 vCPUs (AMD EPYC).", "Our DFT code, r²SCAN single point, 2 runs (8 atoms): 10 s (48 k-points) and 29 s (200 k-points) on 4 vCPUs (AMD EPYC).", "Our DFT code, r²SCAN single point with band energies (8 atoms, 120 k-points, bands at 172 k-points): 16 s on 16 vCPUs (AMD EPYC).", "Our DFT code, r²SCAN single point with band energies (8 atoms, 120 k-points, bands at 10 k-points): 18 s on 4 vCPUs (AMD EPYC).", "Our DFT code, HSE06 single point with band energies, 2 runs (8 atoms, 75 k-points): 2.0 min (bands at 2 k-points) and 2.6 min (bands at 5 k-points) on 16 vCPUs (AMD EPYC).", "Our DFT code, HSE06 single point (8 atoms, 75 k-points): 38 s on 16 vCPUs (AMD EPYC).", "Our DFT code, r²SCAN single point with band energies (8 atoms, 100 k-points, bands at 4 k-points): 21 s on 4 vCPUs (Intel Xeon Platinum 8488C).", "Our DFT code, r²SCAN DFPT permittivity and Born charges with their ground state (8 atoms, 45 k-points): 9.5 min on 4 vCPUs (Intel Xeon 6975P-C).", "Our DFT code, r²SCAN DFPT Γ-point phonons with their ground state (8 atoms, 45 k-points): 36 min on 4 vCPUs (AMD EPYC 9R45).", "pydefect, finite-size charge corrections, 18 runs: 1 to 3 s each on 4 vCPUs (AMD EPYC), summing to 46 s.", "Our DFT code, DD-RSH-CAM single point of the perfect supercell for the step to the valence-band top (48 atoms, 1 k-point): 18 s on 16 vCPUs (Intel Xeon).", "Our DFT code, DD-RSH-CAM single point with band edges for the step to the valence-band top (8 atoms, 125 k-points): 44 s on 16 vCPUs (Intel Xeon).", "Its runs, timed or not, include those on the perfect crystal, and the semilocal search for the defect's structures."]}}